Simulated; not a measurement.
{"formula": "FePS", "space_group": "P2_1/c", "property": "dielectric response", "method": {"name": "r²SCAN perturbation theory, at 0 K", "program": "dft", "known_error": "In our tests against measurements, in r²SCAN, electronic permittivities over 5, in transition metals' compounds, were typically 16% too high (12 crystals), and static ones from 20 to 40 were 16% off (20, mostly measured at room temperature)."}, "notes": ["In our tests on crystals that have gaps under 1.5 eV and no Pb or Bi, the electronic permittivity was up to 40% off.", "The indices and the reflectance, at normal incidence, hold well below the gap and above the vibrations, and the polarisability is by Clausius and Mossotti's relation. A single permittivity is a mean over directions, and the single index and the reflectance follow from the mean electronic permittivity. The principal indices are listed lowest first, and the birefringence is their spread.", "Tensors have x along a and y in the plane of a and b, and a Born tensor is that of the atom at its site's listed position, with a row for each direction of the field.", "The listed frequencies are harmonic, at Γ and transverse, with each degenerate set given once. Stability away from Γ wasn't calculated."], "caution": "Some of these results are doubtful; see the notes after them.", "structure": {"cell": {"a": 5.5, "b": 5.489, "c": 5.544, "beta": 111.11}, "sites": [["Fe", "4e", 0.2235, 0.0008, 0.2075], ["P", "4e", 0.3524, 0.6264, 0.1266], ["S", "4e", 0.1596, 0.1255, 0.8162]], "relaxed_in": "r²SCAN", "starting_structure": "a calculated one from the Materials Project"}, "values": {"static_permittivity": 28.2, "electronic_permittivity": 19.4, "ionic_permittivity": 8.79, "refractive_index": 4.4, "principal_refractive_indices": [4.319, 4.377, 4.511], "birefringence": 0.192, "reflectance_below_the_gap": 0.397, "electronic_polarisability_Å3_per_formula_unit": 8.01, "static_permittivity_tensor": [[27.5, 0, 1.7], [0, 26.8, 0], [1.7, 0, 30.2]], "electronic_permittivity_tensor": [[19.0, 0, 0.7], [0, 19.2, 0], [0.7, 0, 20.0]], "born_charges_e": [{"site": "Fe", "mean": -5.43, "tensor": [[-5.5, 0.16, -0.26], [-0.37, -5.04, 0.42], [-0.09, -0.05, -5.75]]}, {"site": "P", "mean": 3.21, "tensor": [[3.14, 0.07, 0.58], [0.04, 2.93, -0.19], [-0.06, 0.02, 3.55]]}, {"site": "S", "mean": 2.22, "tensor": [[2.36, 0.2, -0.31], [0.41, 2.12, -0.39], [0.15, -0.37, 2.19]]}], "infrared_active_frequencies_cm-1": [241, 255, 313, 320, 339, 346, 350, 364, 378, 404, 406, 413, 414, 469, 472], "permittivity_that_each_adds": [0.01, 0.01, 0.02, 0.13, 0.22, 0.92, 0.83, 1.52, 2.9, 0.79, 0.18, 0.13, 0.04, 0.66, 0.44], "other_optical_frequencies_cm-1": [203, 206, 241, 244, 310, 312, 329, 340, 343, 348, 367, 376, 385, 389, 396, 435, 457, 482], "highest_polar_longitudinal_frequency_cm-1": 508}, "ground_state": {"method": "r²SCAN", "program": "dft", "energy_above_hull_meV_per_atom": 37, "magnetic_order": "none"}, "notes_on_the_results": {"notes": ["The k-mesh may be coarse for the vibrations. It wasn't refined further, since a small error in their forces would change the static permittivity by under 4%.", "The least direct gap is only 0.94 eV in r²SCAN, whose gaps are usually too narrow, so the electronic permittivity and the figures that follow from it may be too large. In our tests r²SCAN's ε∞ was 7% above measurement in GaAs, but 29% in Cu₂O, whose band edge has d states.", "Of the 8.79 that the ions add to the mean permittivity, 2.90 comes from the vibration at 378 cm⁻¹ (kinetic energy 50% Fe, 31% S and 19% P), 1.52 from that at 364 cm⁻¹ (54% P, 30% Fe and 16% S) and 0.92 from that at 346 cm⁻¹ (52% P, 33% S and 15% Fe). The lowest vibration that adds 0.1 or more is at 320 cm⁻¹ (38% Fe, 35% P and 27% S), and adds 0.13. The polar vibrations' mean frequency, weighted by what each adds and taken over inverse squares, is 378 cm⁻¹.", "The lowest optical vibration's kinetic energy is 36% S, 35% Fe and 28% P, and the highest one's 83% S and 14% P.", "The structure's symmetry forbids piezoelectricity.", "The remaining notes are on the crystal's structure and ground state.", "The crystal lies 37 meV per atom above another structure of this formula, one from our own calculations in space group P2_1/c too but with its atoms arranged differently.", "At its size, the gap in r²SCAN is typically 20 to 40% too narrow, by our tests, and can be under half the real one."]}, "run_times": {"this_property": ["r²SCAN DFPT Γ-point phonons, permittivity and Born charges with their ground state (12 atoms, 150 k-points, further k-points of its own for the field's response): 37 s on 16 vCPUs (AMD EPYC)."]}}